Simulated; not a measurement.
{"formula": "Zn2TeS", "space_group": "Cm", "property": "point defect", "of": {"defect": "interstitial H"}, "method": {"name": "HSE06 supercell at one k-point, with the atoms held where r²SCAN left them after a search in PBEsol, and corrected for its size", "program": "VASP 6.6.1, with our DFT code for the band gap and the permittivities, and pydefect 0.10.1 for the correction", "known_error": "Hydrogen's levels were 0.09 eV from measured ones on average in eight semiconductors."}, "notes": ["Charges from +1 to −1 were calculated, in a supercell of 48 atoms whose images lie 10.7 Å apart. There, at one mean-value k-point, away from Γ, VASP relaxed 13 defect structures with PBEsol, and then, with r²SCAN, the best at each charge that the defect held. A relaxation stops, often at its first step in the second functional, once it is predicted to gain under 4 meV more in the first or 8 meV in the second, and that gain is counted. One that runs out of steps may have up to 50 meV left. The size correction (after Kumagai and Oba) uses a static permittivity of 9.8 to 10.2 by axis.", "Only its likeliest places were calculated, so a lower one may have been missed. Only the nearest neighbours are listed, so longer bonds may be left out.", "The remaining notes are on the crystal's structure and ground state.", "The gap in r²SCAN is typically 20 to 30% too narrow, by our tests."], "values": {"host_band_gap_eV": 2.1, "stable_charges": [1, -1], "transition_levels": [{"charges": "+1/-1", "above_valence_band_eV": 1.14, "below_conduction_band_eV": 0.96}]}, "structure": {"cell": {"a": 13.464, "b": 4.078, "c": 7.037, "beta": 100.39}, "sites": [["Zn", "2a", 0, 0, 0], ["Zn", "2a", 0.2278, 0, 0.748], ["Zn", "2a", 0.4718, 0, 0.4433], ["Zn", "2a", 0.7437, 0, 0.2031], ["Te", "2a", 0.4256, 0, 0.7915], ["Te", "2a", 0.6692, 0, 0.5256], ["S", "2a", 0.1784, 0, 0.0482], ["S", "2a", 0.921, 0, 0.275]], "relaxed_in": "r²SCAN", "starting_structure": "a calculated one from the Alexandria database"}, "ground_state": {"method": "r²SCAN", "program": "our DFT code", "energy_above_hull_meV_per_atom": 50, "magnetic_order": "none"}, "notes_on_the_results": {"notes": ["VASP then ran HSE06 on three of the defect's structures and on the perfect cell, with the atoms held. Those are the states that were stable in r²SCAN or might become so, and the hybrid hasn't tested any other charge. The valence-band top is the perfect cell's highest level, moved by r²SCAN's step from its k-point to the true top, and the gap of 2.1 eV is HSE06's by our DFT code. These values leave out spin–orbit coupling, which narrows the ground state's gap by 0.10 eV.", "As the Fermi level rises through the gap, the defect's charge goes from +1 to −1. (+1/−1) lies 1.14 eV above the valence-band top and 0.96 eV below the conduction-band bottom. It takes more than one electron at once (negative U), and there the charge 0 lies 0.58 eV higher.", "Counting from the valence-band top, the study from r²SCAN's energies, in the same gap, has (+1/−1) at 1.00 eV.", "At a charge of +1, it has 1 S at 1.36 Å, and one Zn atom has moved 0.9 Å away from it. At a charge of −1, it has 2 Zn at 1.66 to 1.70 Å, and one Zn atom has moved 0.9 Å towards it."]}, "run_times": {"this_property": ["Our DFT code, r²SCAN single point (8 atoms, 60 k-points): 5 s on 4 vCPUs (Intel Xeon 6975P-C).", "Our DFT code, HSE06 single point with band energies (8 atoms, 64 k-points, bands at 1 k-point): 79 s on 16 vCPUs (AMD EPYC).", "Our DFT code, r²SCAN single point with band energies (8 atoms, 96 k-points, bands at 4 k-points): 18 s on 4 vCPUs (Intel Xeon Platinum 8488C).", "Our DFT code, r²SCAN DFPT Γ-point phonons, permittivity and Born charges with their ground state (8 atoms, 80 k-points, 640-point k-mesh for the density and further k-points of its own for the field's response): 95 s on 16 vCPUs (AMD EPYC).", "pydefect, finite-size charge corrections, 20 runs: 2 to 3 s each on 4 vCPUs, summing to 51 s.", "Its runs, timed or not, include those on the perfect crystal, and the semilocal search for the defect's structures."]}}